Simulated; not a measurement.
{"formula": "Ti2VIr", "space_group": "P4/mmm", "property": "orbital make-up of the electronic states", "method": {"name": "r²SCAN, with Löwdin's projections of the states", "program": "our DFT code", "known_error": "In our tests on 61 crystals, our DFT code and VASP agreed within 0.05 eV on a centre and 1 point on a share nine times in ten, but another choice of orbitals often changes a share by 10 to 60% of itself, and typically moves a centre by 0.1 eV, or by 0.3 for an early metal's d and 0.7 for a metal's p."}, "notes": ["Our DFT code projects the states on free atoms' orbitals, made orthogonal by Löwdin's method, and our own script averages over energy, so counts and shares are approximate.", "A shell's centre is the mean energy of the middle 80% of its filled states, over all its element's atoms, and its marks are the means around their 10% and 90% points. Its count includes its share of the bonds, so a formally empty shell has one too.", "Energies are from the Fermi level, and states are counted down to −12 eV, or −17 for Ti 3d and V 3d. A shell may have gaps between its marks, so its centre is a mean and needn't be a level. Weight in a distant band can pull a mark far out, and the centre too.", "Densities of states are of both spins, and are converged to about 5%, except beside narrow peaks and in dips. Those at the Fermi level are averaged over about 0.1 eV, so beside a steep edge they take in its tail.", "The rest of the states lies in shells that aren't named, such as most elements' outer s, or in no orbital, as between the atoms. Most metals' empty p shells aren't projected on, so their neighbours' counts and shares take in part of that weight.", "These states are calculated without spin–orbit coupling, which would split Ir 5d.", "The remaining notes are on the crystal's structure and ground state.", "r²SCAN can give a metal moments that are too large, or that the real one lacks, and can choose the wrong order."], "structure": {"cell": {"a": 3.077, "c": 6.347}, "sites": [["Ti", "2g", 0, 0, 0.2518], ["V", "1c", 0.5, 0.5, 0], ["Ir", "1d", 0.5, 0.5, 0.5]], "relaxed_in": "r²SCAN", "starting_structure": "a calculated one from the Alexandria database"}, "values": {"filled_shells": {"Ti 3d": {"electrons_per_atom": 2.9, "centre_eV": -2.04, "lower_mark_eV": -4.5, "upper_mark_eV": -0.3}, "V 3d": {"electrons_per_atom": 3.9, "centre_eV": -1.48, "lower_mark_eV": -2.9, "upper_mark_eV": -0.5}, "Ir 5d": {"electrons_per_atom": 8.0, "centre_eV": -3.74, "lower_mark_eV": -5.1, "upper_mark_eV": -2.0}}, "states_at_the_fermi_level_per_eV_per_atom": 0.68, "mean_states_per_eV_per_atom_in_ranges_from_the_fermi_level": {"−1.5 to 0 eV": 1.04, "−0.3 to 0 eV": 0.96, "0 to 0.3 eV": 0.63, "0 to 1.5 eV": 1.02}, "shares_at_the_fermi_level_percent": {"Ti 3d": 52, "V 3d": 29, "Ir 5d": 8, "the rest": 11}, "states_at_the_fermi_level_per_eV_per_atom_of_its_element": {"Ti 3d": 0.71, "V 3d": 0.78, "Ir 5d": 0.22}}, "ground_state": {"method": "r²SCAN", "program": "our DFT code", "energy_above_hull_meV_per_atom": 80, "magnetic_order": "antiferromagnetic"}, "notes_on_the_results": {"notes": ["Within 1.5 eV of the Fermi level the density of states, per eV and atom and averaged over about 0.1 eV, is highest (1.84) at −1.45 eV. It stays above half of that from −1.73 to −0.88 eV, which reaches beyond those 1.5 eV. Within 1.5 eV of the Fermi level it is lowest (0.44) at −0.50 eV.", "The remaining notes are on the crystal's structure and ground state.", "The crystal lies 80 meV per atom above another structure of this formula, one from the Materials Project in space group Fm-3m."]}, "run_times": {"this_property": ["Our DFT code, r²SCAN single point with density of states (8 atoms, 384 k-points, 2,475-point k-mesh for the density of states, spin-polarised): 13 s on 16 vCPUs (Intel Xeon)."]}}